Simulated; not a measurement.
{"formula": "SnSe", "space_group": "Pnma", "property": "the elastic constants, and the bulk, shear and Young's moduli", "method": {"name": "small strains, starting from the crystal as relaxed in r²SCAN", "program": "our DFT code", "run_in": "r²SCAN", "as_run": ["Our DFT code strained the relaxed crystal, in r²SCAN."], "by_quantity": ["bulk modulus: r²SCAN, Hill's mean"], "in_general": "The cell is strained slightly along each independent direction, its atoms are relaxed, and the elastic constants are read from the stresses, in the ground state's own method and magnetic order. The moduli are Hill's means for a dense polycrystal at 0 K. They say how a perfect crystal gives at first, and nothing of when it yields or breaks. Our DFT code, VASP or ABINIT gives the forces and stresses, and our own scripts fit the constants to them. Outside our DFT code they also relax the atoms, and they correct VASP's stress for its cutoff."}, "notes": ["Our DFT code strained the relaxed crystal, in r²SCAN."], "values": {"bulk_modulus_in_GPa": 24, "shear_modulus_in_GPa": 16, "Young's_modulus_in_GPa": 39}, "structure": {"cell": {"a": 11.68, "b": 4.124, "c": 4.7}, "sites": [["Sn", "4c", 0.1201, 0.25, 0.1249], ["Se", "4c", 0.3521, 0.25, 0.0121]], "relaxed_in": "r²SCAN", "starting_structure": "a calculated one from the Materials Project"}, "notes_on_the_results": {"notes": ["Elastic constants in GPa (atoms relaxed under strains of about 1%, x along a and y in the plane of a and b): C₁₁ = 39.0, C₁₂ = 8.8, C₁₃ = 12.1, C₂₂ = 69.2, C₂₃ = 27.0, C₃₃ = 27.4, C₄₄ = 29.2, C₅₅ = 17.3, C₆₆ = 15.5.", "A polycrystal, by Hill's mean: bulk modulus 23.8 GPa, shear modulus 15.9 GPa, Young's modulus 39.1 GPa, Poisson's ratio 0.23."]}, "run_times": {"this_calculation": ["Our DFT code, r²SCAN relaxation in a fixed cell for the elastic constants, 6 runs (8 atoms, 80 k-points): from 14 s (6 steps) to 96 s (5 steps) on 16 vCPUs, summing to 3.6 min.", "Our DFT code, r²SCAN relaxation in a fixed cell for the elastic constants (8 atoms, 80 k-points, 2 steps): 56 s on 4 vCPUs (Intel Xeon).", "Together these used 62 vCPU-minutes."]}}